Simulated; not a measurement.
{"formula": "NbCl4", "space_group": "C2/m", "property": "surface energy and band edges", "of": {"face": "(0 0 1)", "termination": "2 Cl, with Cl at 0.78 Å beneath it as cut"}, "method": {"name": "r²SCAN+rVV10 on a slab, with HSE06 for the band edges that are marked so", "program": "dft", "known_error": "In our tests on ten faces, ionisation energies were on average 0.4 eV off in HSE06 and 0.8 in r²SCAN, and up to 1.1 and 1.7 too low (MgO), and seven faces' affinities 0.3 and 0.4 eV off on average, and up to 0.9 and 1.2; the surface energy is untested."}, "notes": ["Layers, chains or molecules can stay where the learned potential left them, with forces under the limit, so the outer atoms' moves are unsure.", "The cut breaks no bond between nearest neighbours.", "The slab is bare and stoichiometric. A learned potential (PET-OMat) chose its cut and starting positions, from which r²SCAN+rVV10 relaxed it, with its middle held. A reconstruction may have been missed.", "The remaining notes are on the crystal's structure and ground state.", "The gap of a halide in r²SCAN+rVV10 is typically 25 to 35% too narrow, by our tests."], "structure": {"cell": {"a": 11.724, "b": 6.801, "c": 8.185, "beta": 131.88}, "sites": [["Nb", "4g", 0, 0.2194, 0], ["Cl", "4i", 0.2175, 0, 0.1807], ["Cl", "4i", 0.3099, 0, 0.8416], ["Cl", "8j", 0.0308, 0.2448, 0.3087]], "relaxed_in": "r²SCAN+rVV10", "starting_structure": "a measured one from the Crystallography Open Database", "slab": {"atoms": 40, "thickness_A": 24.4, "surface_cell": {"a": 6.8, "b": 6.78, "gamma": 120.1}}}, "values": {"surface_energy_J_per_m2": 0.12, "ionisation_energy_eV": 6.8, "electron_affinity_eV": 5.57, "ionisation_energy_hse06_eV": 7.31, "electron_affinity_hse06_eV": 5.29, "gap_at_face_eV": 1.23, "tensile_surface_stress_averaged_over_directions_N_per_m": -0.1, "outer_atoms_move_out_from_slab_middle_A": {"Cl": 0.02}}, "ground_state": {"method": "r²SCAN+rVV10", "program": "dft", "energy_above_hull_meV_per_atom": 0, "magnetic_order": "none"}, "run_times": {"this_property": ["The learned potential PET-OMat, first guess at the structure, which DFT may not use (10 atoms): 8 s on 4 vCPUs (AMD EPYC).", "The learned potential PET-OMat, screening and relaxations of candidate slabs, 3 runs (at most 128 atoms): from 35 s (1 face) to 3.3 min (13 faces) on 16 vCPUs (AMD EPYC), summing to 4.5 min.", "r²SCAN+rVV10 relaxation in a fixed cell, 6 runs (cell with vacuum): from 15 s (30 atoms, 6 k-points, 4 steps) to 30 s (50 atoms, 6 k-points, 2 steps) on 16 vCPUs (Intel Xeon), summing to 2.3 min.", "r²SCAN+rVV10 single point, 6 runs (9 k-points, cell with vacuum): from 10 s (30 atoms) to 26 s (50 atoms) on 16 vCPUs (Intel Xeon), summing to 1.7 min.", "r²SCAN+rVV10 single point, 6 runs: from 9 s (10 atoms, 45 k-points) to 32 s (30 atoms, 4 k-points, cell with vacuum) on 4 vCPUs (Intel Xeon), summing to 1.9 min.", "r²SCAN+rVV10 single point with band energies, 3 runs (9 k-points, cell with vacuum): from 45 s (40 atoms, bands at 13 k-points) to 59 s (50 atoms, bands at 16 k-points) on 16 vCPUs (Intel Xeon), summing to 2.5 min.", "r²SCAN+rVV10 single point with band energies, 2 runs (10 atoms, bands at 1 k-point): 7 s (3×3×3 k-mesh) and 13 s (4×4×4 k-mesh) on 4 vCPUs (Intel Xeon).", "HSE06 single point with band energies (10 atoms, 4×4×4 k-mesh, bands at 1 k-point): 26 s on 16 vCPUs (AMD EPYC).", "HSE06 single point, 3 runs (30 atoms, 4 k-points, cell with vacuum): 36 to 74 s each on 16 vCPUs (Intel Xeon), summing to 2.4 min.", "Together these used 3.8 vCPU-hours.", "These runs were for 3 cuts of its faces together."]}}